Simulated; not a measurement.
{"formula": "HoBi2O4I", "space_group": "P4/mmm", "property": "refractive index and optical absorption", "method": {"name": "r²SCAN by independent particles, moved to HSE06's gap, without excitons, local fields, phonons or spin–orbit coupling", "program": "our DFT code"}, "notes": ["If p, d or f levels of Bi and I form a band edge, spin–orbit coupling mixes them, which can shrink the spread between polarisations. The 4f electrons of Ho are held in the core, so every transition from or to them is missing, and the real crystal can absorb light below these onsets.", "The onsets share the error of HSE06's gap. In our tests on 56 compounds of Tl, Pb or Bi, HSE06 without spin–orbit coupling missed the measured gap by 0.5 eV on average, and was usually too wide.", "The remaining notes are on the crystal's structure and ground state.", "Ho is calculated as trivalent, with its 4f electrons held in the core, so their moment and levels are left out. Its PAW file is pslibrary's, regenerated with an added f projector that was set by agreement with VASP.", "The gap in r²SCAN is typically 20 to 30% too narrow, by our tests.", "With spin–orbit coupling a gap in r²SCAN is usually too narrow, so it needn't be nearer the real one than the gap without.", "The ground state's values with spin–orbit coupling are our DFT code's without it, plus the changes that VASP finds in r²SCAN, since our DFT code can't add it with our PAW files that hold 4f electrons in the core."], "caution": "Some of these results are doubtful; see the notes after them.", "values": {"refractive_index_at_long_wavelengths": 2.41, "electronic_permittivity": 5.82, "refractive_index_at_589_nm": 2.55, "refractive_index_at_589_nm_by_polarisation": {"across c": 2.59, "along c": 2.48}, "birefringence_at_long_wavelengths": 0.081, "birefringence_at_589_nm": 0.103, "abbe_number": null, "onset_of_direct_absorption_at_1_per_μm_eV": 2.73, "onset_above_band_gap_eV": 0.54, "onset_of_direct_absorption_at_10_per_μm_eV": 3.58, "direct_absorption_at_589_nm_per_μm": 0, "efficiency_of_an_ideal_solar_cell_0.5_μm_thick_by_direct_absorption_percent": 6.2}, "structure": {"cell": {"a": 3.898, "c": 9.672}, "sites": [["Ho", "1a", 0, 0, 0], ["Bi", "2h", 0.5, 0.5, 0.2537], ["O", "4i", 0, 0.5, 0.1404], ["I", "1b", 0, 0, 0.5]], "relaxed_in": "r²SCAN", "starting_structure": "a measured one from the Crystallography Open Database"}, "ground_state": {"method": "r²SCAN", "program": "our DFT code", "energy_above_hull_meV_per_atom": 0, "magnetic_order_without_4f_moments": "none"}, "notes_on_the_results": {"notes": ["Every transition is moved up by 0.44 eV, which makes the least direct gap 2.70 eV, as in HSE06. The band gap in HSE06 is 2.19 eV, and without phonons nothing is absorbed between the two.", "The transition across r²SCAN's least direct gap, at Γ, is allowed: its Kane energy 2|p|²/m is 4.70 eV, as a mean over polarisations (7.1 across c and 0.00 along c). That is summed over the 2 transitions within about 0.03 eV of the lowest.", "Some polarisation reaches 1 per μm at 2.71 eV, and at 2.96 eV all of them do, a spread of 0.24 eV. By axis, it is first reached at 2.71 eV across c and 2.96 eV along c.", "Up to 10 eV, the mean ε₂, smoothed, has peaks of 11 at 6.2 eV and 5.1 at 8.0 eV.", "The mean index rises by 0.1396 from 656 to 486 nm, for an Abbe number of 11.1, which doesn't count, since the crystal absorbs at or near those wavelengths.", "Sunlight (AM1.5G) offers 10.9 mA/cm² above the band gap of 2.19 eV, of which a film 500 nm thick on a mirror, with no reflection at its front, absorbs 3.6 by direct transitions. With only the radiative loss of a perfect absorber with that gap, a film's efficiency would be 6.2%. With so indirect a gap a real film also absorbs with a phonon's help, as silicon does, and could be far more efficient.", "Spin–orbit coupling, which is left out, narrows the least direct gap by an estimated 0.61 eV, and may move the onsets by as much. The absorption at 589 nm could then be much stronger. A solar cell's efficiency could be far from this one.", "The remaining notes are on the crystal's structure and ground state.", "The ground state's band edges weren't searched for again with spin–orbit coupling, so its gap with that may be too wide."], "on_the_method": {"known_error": "We have no test with 4f electrons held in the core, and in our tests on 54 other crystals with direct gaps over 1.2 eV, it missed the refractive index measured below the gap by 3% on average."}}, "run_times": {"this_property": ["Our DFT code, HSE06 single point with band energies (8 atoms, 64 k-points, bands at 1 k-point): 31 s on 16 vCPUs (AMD EPYC).", "Our DFT code, r²SCAN single point with independent-particle optics, 2 runs (8 atoms, 100 k-points): 7 s (1 k-point for the optics, 19 empty bands) and 67 s (35 empty bands) on 4 vCPUs (AMD EPYC).", "Together these used 13 vCPU-minutes."]}}